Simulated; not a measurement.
{"formula": "MgFe3Ru3P4", "space_group": "P-6m2", "property": "electric field gradients and quadrupole couplings", "method": {"name": "r²SCAN", "program": "dft", "known_error": "In our tests on 74 crystals, none a known magnet or with a U, 83 quadrupole couplings lay typically 10% from the measured ones, but small ones can be far off, and in four salts with nearly degenerate d orbitals Fe's Mössbauer splittings were mostly 1.6 to 3 times too large."}, "notes": ["The gradients are for atoms at rest. Vzz is the tensor's principal value of largest size. A coupling is the size of eQVzz/h, for the isotope's tabulated quadrupole moment Q (Stone, IAEA, INDC(NDS)-0833, 2021). A site's number counts its element's sites in the structure's order.", "The remaining notes are on the crystal's structure and ground state.", "r²SCAN puts the magnetic metals Cr, Fe and Co too low in energy beside many of their compounds, so one that has been made can seem unstable, most of all where that element is among its competing phases.", "r²SCAN can give a metal moments that are too large, or that the real one lacks, and can choose the wrong order."], "caution": "Some of these results are doubtful; see the notes after them.", "structure": {"cell": {"a": 6.88, "c": 3.451}, "sites": [["Mg", "1a", 0, 0, 0], ["Fe", "3k", 0.1976, 0.8024, 0.5], ["Ru", "3j", 0.5328, 0.4672, 0], ["P", "1c", "1/3", "2/3", 0], ["P", "3k", 0.8185, 0.1815, 0.5]], "relaxed_in": "r²SCAN", "starting_structure": "a calculated one from the Open Quantum Materials Database"}, "values": {"sites": {"Mg": {"Vzz_1e21_V_per_m2": -0.47, "asymmetry": 0.07, "Vzz_axis": "along c", "isotope": "25Mg", "quadrupole_coupling_size_MHz": 2.27, "highest_NQR_line_MHz": 0.679}, "Fe": {"Vzz_1e21_V_per_m2": -4.08, "asymmetry": 0.17}, "Ru": {"Vzz_1e21_V_per_m2": -5.31, "asymmetry": 0.3, "isotope": "101Ru", "quadrupole_coupling_size_MHz": 59.1, "highest_NQR_line_MHz": 17.4}, "P1": {"Vzz_1e21_V_per_m2": 1.56, "asymmetry": 0.06}, "P2": {"Vzz_1e21_V_per_m2": -2.23, "asymmetry": 0.2}}}, "ground_state": {"method": "r²SCAN", "program": "dft", "energy_above_hull_meV_per_atom": 87, "magnetic_order": "antiferromagnetic"}, "notes_on_the_results": {"notes": ["At Fe, Ru, P1 and P2, a coarser mesh of k-points may change the gradient by up to a quarter, or by 0.04 × 10²¹ V/m² where it is small.", "The gradients are those of the magnetic state, whose order, uneven filling of the orbitals or slight distortion can give a site a gradient or an asymmetry that the structure's symmetry forbids. Where it makes a site's atoms differ, the largest is given. Vzz runs from −4.08 to −3.25 at Fe, from −5.31 to −4.62 at Ru and from −2.23 to −1.88 at P2. An NQR line leaves out the hyperfine field of that order, which would split it.", "The remaining notes are on the crystal's structure and ground state.", "A non-collinear magnetic order, of which none was calculated, is likely to be lower.", "In its magnetic order, a distortion strains the crystal by up to 0.5% and shifts atoms by up to 0.02 Å, which is averaged out in the structure that is given."]}, "run_times": {"this_property": ["r²SCAN single point with electric field gradients, 2 runs (22 atoms, spin-polarised): 49 s (300 k-points) and 4.1 min (672 k-points) on 16 vCPUs."]}}